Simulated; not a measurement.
{"formula": "Ba5Nb4O15", "space_group": "P-3m1", "property": "relaxed structure and ground state", "method": {"name": "HSEsol", "program": "dft", "in_general": "The crystal is relaxed with density functional theory in a plane-wave PAW code, using HSEsol, a hybrid of PBEsol with a quarter of exact exchange at short range, with spin. DFT starts from a learned potential's guess (PET-MAD or PET-OMat) where that lies near the starting structure, and from the starting structure too where the guess goes far. A few collinear magnetic orders are tried wherever a moment survives, and the relaxation keeps the starting symmetry unless such an order lowers it. All this is at 0 K, for perfectly ordered crystals, without zero-point energy, spin–orbit coupling, a Hubbard U or long-range dispersion forces. Here r²SCAN relaxes each crystal first and searches its magnetic orders. HSEsol then relaxes it again on a coarser k-mesh, and its energy is corrected to the usual mesh by the change that r²SCAN shows between the two. In HSE06, where we tested it, that leaves an error of about 2 meV per atom in an insulator, and up to 20 in a metal. Where both functionals give a crystal no moments and a gap of over 0.15 eV, and r²SCAN shows that the coarser mesh displaces its structure, that is corrected in the same way.", "caveats": ["HSEsol keeps HSE06's screening length, which HSE06's authors chose partly by its agreement with 13 solids' measured band gaps, and this crystal may have been among them."]}, "structure": {"cell": {"a": 5.741, "c": 11.684}, "sites": [["Ba", "1a", 0, 0, 0], ["Ba", "2d", "1/3", "2/3", 0.209], ["Ba", "2d", "1/3", "2/3", 0.5696], ["Nb", "2c", 0, 0, 0.3164], ["Nb", "2d", "1/3", "2/3", 0.895], ["O", "3e", 0.5, 0, 0], ["O", "6i", 0.1639, 0.8361, 0.3868], ["O", "6i", 0.1692, 0.8308, 0.8084]], "relaxed_in": "HSEsol", "starting_structure": "a measured one from the Crystallography Open Database", "before_relaxation": {"space_group": "P-3m1", "cell": {"a": 5.795, "c": 11.788}, "sites": [["Ba", "1a", 0, 0, 0], ["Ba", "2d", "1/3", "2/3", 0.2086], ["Ba", "2d", "1/3", "2/3", 0.5728], ["Nb", "2c", 0, 0, 0.3187], ["Nb", "2d", "1/3", "2/3", 0.8959], ["O", "3e", 0.5, 0, 0], ["O", "6i", 0.163, 0.837, 0.3858], ["O", "6i", 0.1707, 0.8293, 0.8065]]}}, "values": {"volume_Å3_per_atom": 13.9, "density_g_per_cm3": 6.46, "formation_energy_eV_per_atom": -3.115, "band_gap_eV": 4.22, "least_direct_gap_eV": 4.25, "magnetic_order": "none"}, "measured": ["Measured at 298 K: a = 5.795 Å and c = 11.788 Å (Hojamberdiev et al., Dalton Transactions, 2016; COD 7039788). The relaxed volume is 2.7% smaller. In the measured cell, the relaxed fractional coordinates put every atom within 0.04 Å of its measured place."], "notes_on_the_results": {"notes": ["Relaxed Ba₅Nb₄O₁₅: space group P-3m1, 24 atoms in the primitive cell, 13.90 Å³ per atom, 6.46 g/cm³", "Neighbours: Ba1 and Ba2 have 12 O at 2.67 to 2.95 Å [BaO₁₂ cuboctahedron]. Ba3 has 12 O (3 at 2.72, 6 at 2.92 and 3 at 3.23 Å) [BaO₁₂ anticuboctahedron]. Nb1 has 6 O (3 at 1.83 and 3 at 2.23 Å) [NbO₆ octahedron, uneven bonds, angles 82 to 101°]. Nb2 has 6 O (3 at 1.92 and 3 at 2.06 Å) [NbO₆ octahedron, angles 88 to 95°]. O1 has 2 Nb at 2.06 Å (180° apart) and 4 Ba (2 at 2.87 and 2 at 2.95 Å). O2 has 1 Nb at 1.83 Å and 4 Ba (1 at 2.67, 1 at 2.72 and 2 at 2.92 Å). O3 has 2 Nb at 1.92 and 2.23 Å (171° apart) and 4 Ba (1 at 2.80, 2 at 2.88 and 1 at 3.23 Å). The shortest Ba–Nb distance is 3.53 Å and Ba–Ba 3.69 Å.", "Formation energy: −3.115 eV per atom, from bcc Ba (space group Im-3m), bcc Nb (space group Im-3m) and O₂ molecules.", "Magnetism: no moments.", "r²SCAN had relaxed the crystal to 14.41 Å³ per atom.", "Band gap (HSEsol): 4.22 eV, indirect, from A to Γ. At their nearest, the two edges' k-points lie 0.27 Å⁻¹ apart. The least direct gap is 4.25 eV, at A. On this structure r²SCAN's gap is 3.33 eV, and its least direct gap is 3.36 eV."]}, "run_times": {"this_calculation": ["r²SCAN single point, 2 runs (24 atoms): 5 s (9 k-points) and 34 s (36 k-points, spin-polarised) on 4 vCPUs.", "r²SCAN single point, 2 runs (24 atoms, 196 k-points): 6 to 16 s each on 16 vCPUs.", "r²SCAN relaxation (24 atoms, 36 k-points, 5 steps): 11 s on 16 vCPUs (AMD EPYC).", "HSEsol relaxation (24 atoms, 9 k-points, 10 steps): 3.7 min on 16 vCPUs (AMD EPYC).", "r²SCAN single point with band energies, 2 runs (24 atoms, 36 k-points): 5 s (bands at 24 k-points) and 11 s (bands at 46 k-points) on 16 vCPUs.", "HSEsol single point with band energies (24 atoms, 36 k-points, bands at 1 k-point): 58 s on 16 vCPUs (AMD EPYC).", "Together these used 91 vCPU-minutes."]}}